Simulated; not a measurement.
{"step": "Ni(EtCp)2* → Ni(cyclo[C(CHCH3)CHCHCHCH])(EtCp)* + H*", "covered_by": "Ni*, 12 in the cell, or 7.8 a nm²", "abbreviations": {"EtCp": "ethylcyclopentadienyl, C7H9"}, "face": "NiSi(111)", "about": "Part of a network of reactions for the thermal atomic layer deposition of NiSi on itself. The slab was cut from the crystal at rev-vdW-DF2's lattice (a = 5.156, b = 3.364, c = 5.600 Å), and is 8.2 Å thick, with its lowest 57% of atoms held and Ni and Si outermost. In rev-vdW-DF2 it had the lowest surface energy, by only 1 to 3%, of 39 endings of 9 low-index faces that aren't polar, each in its smallest cell, at chemical potentials midway between those of the film's equilibria with its two neighbouring solids. In rev-vdW-DF2's tests of this slab with Cl, CO and an adatom, a finer k-mesh than the energies' moved an energy of adsorption by up to 0.01 eV (0.8%), a wider cell (where the site was the same) by 0.009 eV (0.7%), and more held layers by 0.03 eV (2.3%), where the percentages are of those energies' mean size.", "method": "Plane-wave PAW DFT in our DFT code. rev-vdW-DF2 made the structures and vibrations, from starts that learned potentials proposed, and r²SCAN+rVV10, optB88-vdW and RPBE are single points on those structures. optB88-vdW is close kin to rev-vdW-DF2, so their agreement shows little. RPBE has no dispersion, so it binds large fragments too weakly, to the slab and to each other. A star marks what is adsorbed. Energies are electronic, with no zero-point energy unless they say so. PET-MAD ran with D3 dispersion. The slab is Ni56Si64, with its lowest 68 atoms held, in a cell of 1.54 nm² by 30 Å, with a dipole correction. Its k-mesh is 2×2 shifted for structures and 3×3 shifted for energies, which are extrapolated from a Gaussian smearing of 0.2 eV. Each energy had a search for lower electronic states. rev-vdW-DF2's also tested for a magnet, and the other methods have spin only where it found one. But r²SCAN+rVV10, which favours magnets, was tried with spin on this layer in any case. In a bond or a structure the slab's atoms are marked (s) and the layer's (l), and z is from the slab's highest atom under the layer alone. Atoms count as bonded within 1.22 times the sum of their covalent radii plus 0.1 Å, and hollows of different stacking aren't told apart. Wavenumbers are with the slab held still, so by the reduced mass the stretch of a bond to one of its atoms is too low, by up to about half where that atom is much the lighter. The layer is held still too, so the stretch of a heavy atom's bond to one of its light atoms can be several times too low. The layer serves as the surface. Its atoms stay near their places in the lowest arrangement found in which all touch the slab, and none of the slab's moves by over about 1.8 Å. Each energy is taken against that layer alone. Whatever the equation names is added to the whole layer. Whether such a layer would form, or last at a process's temperature, isn't tested here. Each reactant and product is at its lowest found, in a cell of its own with the whole layer. But Ni(EtCp)2* was sought by landing the free molecule, so a lower form may lie behind a barrier. A path may pass through such a form, and the values still count from the given one.", "the_layer_alone_in_rev-vdW-DF2": {"copies_by_their_bonds": {"Ni to 4 Ni and 4 Si": 4, "Ni to 1 Ni and 4 Si": 4, "Ni to 2 Ni and 3 Si": 4}, "contacts_of_bonding_length_between_copies": {"Ni–Ni": 12}, "it_rebuilds_the_face": "It moves atoms of the slab by up to about 1.1 Å."}, "search": "The learned potential PET-MAD began 18 scans and 40 guesses with the bonds half made, and refined the lowest. Another search began from a low pose of Ni(EtCp)2* that DFT had relaxed. DFT tried only the lowest few paths, and a lower one may exist. Moves between sites are taken to be faster than the step.", "known_errors": ["Against 15 barriers of small molecules on Ru, Rh, Ir and NiAl, derived from measurements (three are those of functionals that match molecular beams, one of them RPBE), the mean absolute error was 0.41 eV (46% of the mean size) in rev-vdW-DF2, 0.50 (55%) in r²SCAN+rVV10, 0.35 (39%) in optB88-vdW and 0.16 (18%) in RPBE. On average rev-vdW-DF2 put the 7 from the gas 0.56 eV (77%) too low, the 5 splittings on the surface 0.29 eV (31%) too low and the 3 recombinations 0.28 eV (22%) too high. In rev-vdW-DF2, 29 differences between them of over 0.2 eV (0.87 on average) were 58% off, and 86% had the right sign. So rev-vdW-DF2 missed our pass mark (0.2 eV and 25%, with differences under 50% off and 85% right in sign). RPBE met it. Trends between faces are barely tested. No measured case had a halogen, a precursor or a large ligand, or was on Mo or a silicide.", "In all 26 whole reactions that were checked against tabulated enthalpies (of metal halides, carbonyls and RuO₄), all four methods put the way from the gaseous precursor to the film too far uphill, by a mean 1.6 to 1.9 eV a molecule (47% to 57% of the mean size). Their spread doesn't show this error, and how it's shared among the steps is unknown.", "That check is of clean faces. Among spectators only two values were checked, water's binding among O on Ru and CO's barrier to burning among O on Rh (with 0.44 of a layer, against the measured 0.5), and the mean absolute error was 0.18 eV (20% of the mean size) in rev-vdW-DF2, 0.33 (37%) in r²SCAN+rVV10, 0.18 (21%) in optB88-vdW and 0.27 (30%) in RPBE. These are too few for a pass.", "A lower arrangement may exist. A fragment that is no step's reactant has seldom had such a start.", "Of 161 random states and tops on covered faces, a search twice as long from another seed found one lower by over 0.1 eV for 29 (18%), by 1.12 eV at most, and only a higher one for 25. It found one for 1 of the 2 that had none.", "In 14 random cases with no spin in the narrower cells, VASP's r²SCAN+rVV10 gave the saddles' heights over their two ends within 0.008 eV of this program's on average (1.0% of their mean size), and 0.04 eV at worst."], "outcome": "The top is a saddle that was converged on DFT's forces, with a negative curvature along its mode. DFT relaxations from its two sides gave the structures before and after it. Those could stop at 0.05 eV/Å, so either may be a shelf and no true minimum.", "top_above_the_reactants_eV": {"covered": {"rev-vdW-DF2": 0.87, "r²SCAN+rVV10": 1.05, "optB88-vdW": 0.76, "RPBE": 0.46, "range": "0.59 eV, 75% of their mean size (0.29 eV without RPBE)"}, "clean": {"rev-vdW-DF2": 0.95, "r²SCAN+rVV10": 1.0, "optB88-vdW": 0.94, "RPBE": 0.81}}, "top_above_the_free_molecule_eV": {"covered": {"rev-vdW-DF2": -1.8, "r²SCAN+rVV10": -1.55, "optB88-vdW": -1.94, "RPBE": 0.4, "range": "2.34 eV, 164% of their mean size (0.39 eV without RPBE)", "signs": "differ, but only by RPBE's"}, "clean": {"rev-vdW-DF2": -1.2, "r²SCAN+rVV10": -1.03, "optB88-vdW": -1.27, "RPBE": 0.22}}, "rise_of_the_top_from_the_clean_face_eV": {"rev-vdW-DF2": -0.6, "r²SCAN+rVV10": -0.52, "optB88-vdW": -0.67, "RPBE": 0.18, "range": "0.85 eV, 173% of their mean size (0.15 eV without RPBE)", "signs": "differ, but only by RPBE's"}, "rates": {"about": "By transition-state theory, at kT/h over the highest in free energy of the top and the two sides, with no tunnelling, diffusion or count of equivalent paths. Where two fragments meet, a constant is per site, and is to be multiplied by both coverages. The adsorbate's atoms vibrate harmonically on a rigid slab, with imaginary modes and those under 50 cm⁻¹ raised to that, which understates the entropy of what is loosely bound. They leave out the layer's own vibrations and the entropy of its arrangements. The products apart have no energy here, so no rise to them is counted.", "°C": [200, 300, 400], "forward": {"rev-vdW-DF2_zero_point_change_to_the_top_eV": -0.15, "rev-vdW-DF2_prefactor_over_the_top_at_300_°C_per_s": "1.7e+13", "log10_rate_constant_per_s": {"rev-vdW-DF2": [5.4, 6.8, 7.8], "r²SCAN+rVV10": [3.5, 5.3, 6.5], "optB88-vdW": [6.5, 7.8, 8.7], "RPBE": [9.8, 10.5, 11.0], "range": [6.3, 5.2, 4.5], "range_without_RPBE": [3.0, 2.5, 2.2]}}, "from_the_gas": {"about": "Of an ideal gas that is trapped at every collision, and then either leaves or takes this step, on 15 sites a nm².", "collisions_per_site_and_s_at_10_Pa": [5200.0, 4700.0, 4300.0], "log10_chance_per_collision": {"rev-vdW-DF2": [0.0, 0.0, 0.0], "r²SCAN+rVV10": [0.0, 0.0, 0.0], "optB88-vdW": [0.0, 0.0, 0.0], "RPBE": [-10.6, -9.9, -9.3], "range": [10.6, 9.9, 9.3], "range_without_RPBE": [0.0, 0.0, 0.0]}}}, "in_rev-vdW-DF2": {"apart": {"Ni(EtCp)2*": "Ni to 1 Ni and 2 Si; C to 1 Ni (×4)"}, "along_the_path": {"before": {"eV_against_the_top_on_the_structures_mesh": -0.62, "parting_C6–H8_Å": 1.16, "bonded": "Ni to 1 Ni and 1 Si; C to 1 Ni"}, "top": {"eV_against_the_top_on_the_structures_mesh": 0.0, "parting_C6–H8_Å": 1.96, "bonded": "Ni to 1 Si; H to 1 Ni; C to 1 Ni (×2)"}, "after": {"eV_against_the_top_on_the_structures_mesh": -0.6, "parting_C6–H8_Å": 3.5, "bonded": "Ni to 1 Si; H to 2 Ni; C to 1 Ni (×2)"}}, "at_the_top": {"bonds_to_the_slab_Å": {"Ni1–Si(s)": [2.34], "H8–Ni(l)": [1.51], "C10–Ni(l)": [2.21], "C12–Ni(l)": [2.02]}, "own_bonds_Å": {"C2–C6": 1.5, "C6–C9": 1.37, "C9–C10": 1.45, "C10–C12": 1.42, "Ni1–C14": 2.12, "C12–C14": 1.46, "Ni1–C16": 2.05, "C9–C16": 1.46, "C14–C16": 1.43, "C18–C22": 1.53, "Ni1–C25": 2.17, "C22–C25": 1.5, "Ni1–C26": 2.21, "C25–C26": 1.42, "Ni1–C28": 2.21, "C26–C28": 1.43, "Ni1–C30": 2.13, "C28–C30": 1.42, "Ni1–C32": 2.08, "C25–C32": 1.44, "C30–C32": 1.43}, "bader_charge_e": -0.17, "bader_charges_e": {"Ni1": 0.36, "C2": 0.04, "C6": -0.01, "C9": 0.01, "C10": -0.1, "C12": -0.12, "C14": -0.11, "C16": -0.11, "C18": 0.03, "C22": 0.07, "C25": -0.07, "C26": -0.1, "C28": -0.09, "C30": -0.1, "C32": -0.14}, "work_function_eV": {"the_layer_alone": 4.9, "with_it": 3.93}, "wavenumbers_cm-1": "391i 44 53 58 60 80 82 108 116 124 137 172 183 192 198 221 225 244 247 295 317 339 358 383 419 432 456 552 568 584 636 639 663 752 761 762 766 782 811 817 825 851 855 873 879 893 901 968 975 984 1001 1007 1024 1031 1040 1044 1051 1060 1079 1186 1193 1215 1245 1249 1300 1305 1309 1336 1352 1354 1355 1365 1384 1389 1416 1421 1432 1445 1449 1468 1555 1767 2902 2917 2930 2940 2981 2998 3016 3025 3041 3066 3097 3108 3110 3112 3120 3129 3139", "structure_Å": "Ni1 0.00 0.00 2.69; C2 -3.88 2.22 3.71; H3 -3.52 1.39 4.32; H4 -4.16 3.05 4.38; H5 -4.81 1.91 3.20; C6 -2.87 2.71 2.73; H7 -3.22 3.46 2.01; H8 -3.13 1.11 1.62; C9 -1.50 2.56 2.84; C10 -0.50 3.32 2.12; H11 -0.74 4.23 1.58; C12 0.79 2.97 2.60; H13 1.66 3.62 2.63; C14 0.62 1.84 3.52; H15 1.39 1.56 4.23; C16 -0.79 1.60 3.69; H17 -1.24 1.16 4.57; C18 -3.30 -1.59 3.79; H19 -3.13 -1.40 4.86; H20 -3.35 -0.63 3.27; H21 -4.28 -2.08 3.69; C22 -2.20 -2.46 3.18; H23 -2.42 -2.63 2.11; H24 -2.22 -3.46 3.65; C25 -0.82 -1.91 3.31; C26 -0.18 -1.33 4.44; H27 -0.67 -1.07 5.38; C28 1.20 -1.13 4.15; H29 1.94 -0.70 4.82; C30 1.45 -1.56 2.82; H31 2.40 -1.54 2.29; C32 0.20 -2.03 2.30; H33 0.04 -2.49 1.32; Si(s) -0.86 0.23 0.52; Ni(l) -3.21 0.77 0.16; Ni(l) 0.71 1.98 0.85"}}, "notes": ["Ni(EtCp)2* is bound differently on the clean face (C to 1 Si (×2)), so the two faces' values are of unlike states.", "The two faces' tops are bound in unlike ways, so their difference includes a change of path."], "doubts": ["Some of these results are doubtful; see the notes after them."], "notes_on_the_results": {"doubts": ["Ni(EtCp)2* has a ring that lies on the surface, and holds its Ni by only one carbon, so it's well on the way to splitting."]}, "run_times": ["a search for a fragment's layers with the learned potential PET-MAD (157 atoms): 8,563 s on 16 vCPUs (AMD EPYC).", "anneals by molecular dynamics, and relaxations with a learned potential, and not DFT (132 atoms): 110 s on one shared H100.", "relaxations with a learned potential, and not DFT (132 atoms): 2 s on one shared H100.", "rev-vdW-DF2 relaxation of a slab in our DFT code, 5 runs (132 atoms): 201 to 671 s each on 16 vCPUs (AMD EPYC, Intel Xeon).", "rev-vdW-DF2 single point on a slab in our DFT code, with a search for lower electronic states, 3 runs (132 atoms): 88 to 964 s each on 16 vCPUs (AMD EPYC, Intel Xeon).", "a search for a fragment's poses with the learned potential PET-MAD (165 atoms): 2,635 s on 16 vCPUs (Intel Xeon).", "a search for a step's saddles with the learned potential PET-MAD, 2 runs (165 atoms): 2,174 to 3,923 s each on 16 vCPUs (Intel Xeon).", "rev-vdW-DF2 search for a saddle and its ends in our DFT code, with the learned potential PET-MAD choosing the steps, 2 runs (165 atoms): 2,075 to 2,164 s each on 16 vCPUs (Intel Xeon).", "r²SCAN+rVV10 single point on a slab in our DFT code, with a search for lower electronic states, 2 runs (132 to 165 atoms): 560 to 962 s each on 16 vCPUs (AMD EPYC, Intel Xeon).", "optB88-vdW single point on a slab in our DFT code, with a search for lower electronic states, 2 runs (132 to 165 atoms): 180 to 191 s each on 16 vCPUs (Intel Xeon).", "RPBE single point on a slab in our DFT code, with a search for lower electronic states, 2 runs (132 to 165 atoms): 68 to 109 s each on 16 vCPUs (AMD EPYC, Intel Xeon).", "r²SCAN+rVV10 single point on a slab in our DFT code, with a search for lower electronic states, 2 runs (132 to 165 atoms): 434 to 976 s each on 32 vCPUs (AMD EPYC, Intel Xeon).", "a run of our DFT code that needed more memory (165 atoms): 2,058 s on 16 vCPUs (Intel Xeon).", "rev-vdW-DF2 single point on a slab in our DFT code, with a search for lower electronic states (165 atoms): 498 s on 32 vCPUs (Intel Xeon).", "rev-vdW-DF2 force constants of an adsorbate by finite differences in our DFT code, 6 runs (165 atoms): 1,058 to 2,642 s each on 16 vCPUs (AMD EPYC, Intel Xeon)."]}